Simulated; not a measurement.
{"formula": "La3ONS2", "space_group": "C2/m", "property": "point defect", "of": {"defect": "Zr on La's site", "site": ["La", "4i", 0.3854, 0, 0.0481]}, "method": {"name": "HSE06 supercell at one k-point, with the atoms held where r²SCAN left them after a search in PBEsol, and corrected for its size", "program": "VASP 6.6.1, with our DFT code for the band gap and the permittivities, and pydefect 0.10.1 for the correction"}, "notes": ["Charges from +1 to −1 were calculated, in a supercell of 56 atoms whose images lie 10.0 Å apart. There, at one mean-value k-point, away from Γ, VASP relaxed twelve defect structures with PBEsol, and then, with r²SCAN, the best at each charge that the defect held. A relaxation stops, often at its first step in the second functional, once it is predicted to gain under 4 meV more in the first or 8 meV in the second, and that gain is counted. One that runs out of steps may have up to 50 meV left. The size correction (after Kumagai and Oba) uses a static permittivity of 15.0 to 19.7 by axis. Of three sites it is on the one that is lowest at a charge of +1, by 0.21 and 0.50 eV in PBEsol. Its other charges were started only there, and on another site its levels may differ.", "Only the nearest neighbours are listed, so longer bonds may be left out.", "The remaining notes are on the crystal's structure and ground state.", "The gap in r²SCAN is typically 20 to 30% too narrow, by our tests."], "caution": "Some of these results are doubtful; see the notes after them.", "structure": {"cell": {"a": 15.88, "b": 4.091, "c": 10.07, "beta": 97.78}, "sites": [["La", "4i", 0.0447, 0, 0.2696], ["La", "4i", 0.2014, 0, 0.6706], ["La", "4i", 0.3854, 0, 0.0481], ["O", "4i", 0.4663, 0, 0.8565], ["N", "4i", 0.1013, 0, 0.8105], ["S", "4i", 0.2108, 0, 0.1552], ["S", "4i", 0.369, 0, 0.5235]], "relaxed_in": "r²SCAN", "starting_structure": "a calculated one, made by putting other elements into a structure from the Materials Project or the Crystallography Open Database and relaxing it with the learned potential PET-OMat"}, "values": {"host_band_gap_eV": 2.93, "stable_charges": [1, 0], "transition_levels": [{"charges": "+1/0", "above_valence_band_eV": 2.88, "below_conduction_band_eV": 0.04, "kind": "shallow donor"}]}, "ground_state": {"method": "r²SCAN", "program": "our DFT code", "energy_above_hull_meV_per_atom": 4, "magnetic_order": "none"}, "notes_on_the_results": {"notes": ["VASP then ran HSE06 on two of the defect's structures and on the perfect cell, with the atoms held. Those are the states that were stable in r²SCAN or might become so, with any other spin that lay lowest in PBEsol but that neither of the two could hold, and the hybrid hasn't tested any other charge. The valence-band top is the perfect cell's highest level, moved by r²SCAN's step from its k-point to the true top, and the gap of 2.9 eV is HSE06's by our DFT code.", "As the Fermi level rises through the gap, the defect's charge goes from +1 to 0. (+1/0) is shallow: no deeper state of its electron was found, and a hydrogen-like model with a calculated band mass of 1 free-electron masses binds it by roughly 0.045 eV. No negative state was found to be stable in the gap.", "Counting from the valence-band top, the study from r²SCAN's energies, in the same gap, has (+1/0) shallow, about 0.045 eV from the conduction-band bottom by a hydrogen-like model.", "At a charge of +1, it has 2 O at 2.07 to 2.14 Å, 2 N at 2.11 Å and 1 S at 3.29 Å, where La had 2 O at 2.42 to 2.46 Å, 2 N at 2.49 Å and 3 S at 3.11 to 3.14 Å (of which 2 S are now 3.38 to 3.41 Å away), and lies 0.4 Å off the site.", "In HSE06 some of the charge is in a band at a charge of 0, so that state is left out.", "Where Zr has a partly filled d or f shell, its levels are less sure, since its structures and spins come from semilocal functionals, and a hybrid too can misplace such a shell. Much of the conduction-band bottom lies on La, whose 4f levels r²SCAN misplaces, so the defect's levels are less sure than usual. At a charge of −1 the extra electrons spread widely from each of the search's usual starting structures that settled in PBEsol, whose conduction band lies too low. So four distorted starting structures were relaxed again at a k-point where that band lies 0.07 eV higher. None gave a settled structure with those electrons localised in the gap. A DX centre isn't ruled out.", "These further numbers aren't settled. A state at a charge of 0 isn't counted, since some of the charge is in a band. If it is counted, then by HSE06's own states, at +1 and 0, (+1/0) lies 0.10 eV inside the conduction band. The energy of so spread an electron depends on the cell. At its one k-point, the perfect crystal's lowest empty level lies 0.33 eV above the conduction-band bottom, and the electron gains up to 0.10 eV by exchange with itself.", "A shallow level's depth isn't the hybrid's own, since the model takes its mass and permittivity from the study in r²SCAN. HSE06 often makes so wide a gap too narrow, by a few tenths of an eV or, in the widest, by over 2 eV, so levels may lie further from one edge or both than is given, and one just inside the true gap may be missed."], "on_the_method": {"known_error": "Twenty donors' levels were 0.13 eV from measured ones on average, but the eight deeper than 0.1 eV were 0.3 off and the worst 1.2."}}, "run_times": {"this_property": ["Our DFT code, r²SCAN single point (14 atoms, 36 k-points): 15 s on 4 vCPUs (Intel Xeon).", "Our DFT code, HSE06 single point with band energies (14 atoms, 36 k-points, bands at 3 k-points): 3.4 min on 16 vCPUs (Intel Xeon).", "Our DFT code, r²SCAN single point with band energies (14 atoms, 60 k-points, bands at 4 k-points): 25 s on 4 vCPUs (Intel Xeon).", "Our DFT code, r²SCAN DFPT Γ-point phonons, permittivity and Born charges with their ground state (14 atoms, 60 k-points, further k-points of its own for the field's response): 52 s on 16 vCPUs (AMD EPYC).", "pydefect, finite-size charge corrections, 12 runs: 2 to 3 s each on 4 vCPUs, summing to 27 s.", "Its runs, timed or not, include those on the perfect crystal, and the semilocal search for the defect's structures."]}}